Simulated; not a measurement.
{"formula": "SrMg4Cu", "space_group": "Pmma", "property": "plasma frequency and Fermi velocity", "method": {"name": "r²SCAN", "program": "The DFT code and BoltzTraP2 26.3.1", "known_error": "In our tests on 28 metals, its plasma frequencies missed the measured ones by 13% in the median and were mostly too high, most of all in the magnets Fe and FeSn, at 1.7 and 2.6 times the measured."}, "notes": ["BoltzTraP2 interpolated the bands from 2112 irreducible k-points. The sums over the Fermi surface are at 300 K, without spin–orbit coupling. The plasma frequency is Drude's, unscreened. All electrons are taken to have one mean free path λ, which isn't calculated. Correlations that make electrons heavier are left out."], "structure": {"cell": {"a": 8.762, "b": 4.32, "c": 7.823}, "sites": [["Sr", "2e", 0.25, 0, 0.4058], ["Mg", "2a", 0, 0, 0], ["Mg", "2f", 0.25, 0.5, 0.0422], ["Mg", "4j", 0.0677, 0.5, 0.7113], ["Cu", "2e", 0.25, 0, 0.8124]], "relaxed_in": "r²SCAN", "starting_structure": "a calculated one from the Alexandria database"}, "values": {"plasma_frequency_eV": 4.53, "rms_fermi_velocity_1e5_m_per_s": 6.41, "resistivity_times_mean_free_path_1e-16_ohm_m2": 16.6, "lowest_plasma_frequency_eV": 3.13, "highest_plasma_frequency_eV": 5.35, "resistivity_times_mean_free_path_along_best_axis_1e-16_ohm_m2": 12.4, "resistivity_times_mean_free_path_along_worst_axis_1e-16_ohm_m2": 28.7}, "ground_state": {"method": "r²SCAN", "program": "dft", "energy_above_hull_meV_per_atom": 24, "magnetic_order": "none"}, "notes_on_the_results": {"notes": ["The plasma frequency is 5.35 eV along b, 4.82 along a and 3.13 along c, with a root mean square of 4.53. On their own k-mesh, these sums have 0.47 states per eV and atom at the Fermi level.", "The resistivity times λ is 12.4 × 10⁻¹⁶ Ω m² along b, 15.5 along a and 28.7 along c, with a harmonic mean of 16.6."]}, "run_times": {"this_property": ["r²SCAN single point with band energies, 10 runs (12 atoms, 160 k-points): from 9 s (bands at 320 k-points) to 40 s (bands at 1,056 k-points) on 16 vCPUs (AMD EPYC), summing to 3.4 min.", "BoltzTraP2, band interpolation and Boltzmann transport, 5 runs (12 atoms, 7 bands): from 4 s (60 irreducible k-points) to 29 s (2,112 irreducible k-points) on 4 vCPUs (AMD EPYC), summing to 54 s.", "Together these used 58 vCPU-minutes."]}}